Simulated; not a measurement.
{"formula": "Rh3Sb", "space_group": "P6_3/mmc", "property": "optical response and colour of a metal", "method": {"name": "r²SCAN", "program": "dft", "known_error": "In our tests on 21 metals, its reflectance near 633 nm missed the measured one by 4 percentage points in the median, but by 19 to 28 in copper, TiN and AuAl₂, and in an earlier test by 38 in VN."}, "notes": ["The spectrum is that of independent particles, without local fields or spin–orbit coupling. The free electrons' damping isn't calculated, but taken as 0.1 eV. The transitions between bands are smeared by 0.1 eV, and their lifetimes, which would smooth peaks and dips, are left out.", "A reflectance is a flat surface's at normal incidence, and the colour is that of its mirror reflection in daylight. They and ε are means over polarisations. The film is free-standing and has that mean ε, and the sunlight is AM1.5G. The sphere is far smaller than the wavelength, and a value for a range is a mean over photon energy.", "The lowest plasmon is taken as the first energy at which ε₁ rises through zero with an ε₂ under 2, or under 5 if that zero is sharp. The strongest peak of energy loss can lie far higher. Over 8 eV ε₁ often grazes zero, so the plasmon can be many eV wide, and another zero could have counted. Its energy hasn't been tested against measurement."], "caution": "The crystal's structure or ground state is in some doubt; see the notes after the results.", "structure": {"cell": {"a": 5.609, "c": 4.448}, "sites": [["Rh", "6h", 0.8364, 0.6728, 0.25], ["Sb", "2c", "1/3", "2/3", 0.25]], "relaxed_in": "r²SCAN", "starting_structure": "a calculated one from the Alexandria database"}, "values": {"unscreened_plasma_energy_of_free_electrons_eV": 3.96, "least_unscreened_plasma_energy_over_polarisations_eV": 3.47, "polarisation_of_plasmon_and_onset": "along c", "lowest_plasmon_eV": 18.81, "interband_onset_eV": null, "reflectance_percent": {"450 nm": 58, "550 nm": 67, "633 nm": 65, "650 nm": 64}, "permittivity_at_633_nm": {"ε1": -1.7, "ε2": 40}, "interband_ε2": {"0.5 eV": 72, "0.75 eV": 44, "1 eV": 28, "1.25 eV": 39, "1.5 eV": 39, "2 eV": 39, "3 eV": 18, "5 eV": 7.4}, "plasmonic_quality_−ε1/ε2_at_633_nm": 0.04, "colour_CIELAB": {"L*": 85, "a*": -2, "b*": 6, "C*": 7}, "sunlight_absorbed_by_an_opaque_piece_percent": 36, "daylight_through_a_10_nm_film_percent": 13, "width_of_hyperbolic_range_eV": 0.0, "absorption_of_a_small_sphere_in_water_um2_per_um3": {"400 to 700 nm": 12, "700 to 1350 nm": 3.2}, "mean_interband_ε2_from_800_to_2500_nm": 42}, "ground_state": {"method": "r²SCAN", "program": "dft", "energy_above_hull_meV_per_atom": 61, "magnetic_order": "none"}, "notes_on_the_results": {"notes": ["The free electrons' plasma energy is 3.96 eV (3.5 across c and 4.8 along c). The plasmon is given for light polarised along c, where the crystal conducts best. That polarisation's ε₁ first rises through zero at 1.25 eV, but with an ε₂ of 38 that is too damped to count as a plasmon. The lowest zero that is sharp, or has little loss, is the plasmon at 18.81 eV.", "Up to 8 eV, the mean ε₂ of the transitions between bands has local peaks of 44 at 1.4 eV and 6.9 at 6.7 eV. For light polarised along c, the ε₂ of the transitions between bands is already over 1 at 0.3 eV, the lowest energy that is looked at, so no onset is given. A clear window, in which it stays under 1 just above the plasmon, is looked for only where the plasmon lies under 5 eV.", "At 633 nm, by axis, ε is 0.20 + 47i across c and −5.4 + 26i along c. Depending on the polarisation, it reflects 66% across c and 62% along c, a contrast of 5 points by the unrounded values.", "The absorption of a small sphere of it in water has no strong, clear peak between 0.5 and 5 eV, but rises to 68 μm² per μm³ by 5 eV. The sphere's plasmon needs ε₁ near −3.5 and a small ε₂.", "From 1.29 eV to 1.96 eV, ε₁ is negative for one polarisation and positive for another, and that is the widest of several such stretches. But to count as hyperbolic it has to be larger in size than ε₂ in both, and no such range is 0.05 eV wide. Within that stretch it comes nearest at 1.66 eV, where ε is 13 + 42i across c and −9.6 + 32i along c.", "The remaining notes are on the crystal's structure and ground state.", "Another structure of this formula, one from the Materials Project in space group Pm-3m, lies 52 meV per atom below the crystal."]}, "run_times": {"this_property": ["r²SCAN single point with independent-particle optics (8 atoms, 640 k-points, 136 bands, k·p interpolation between the k-points): 2.5 min on 4 vCPUs (Intel Xeon)."]}}